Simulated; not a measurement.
{"formula": "C13H12N2O3", "space_group": "P-1", "property": "spin–orbit splittings at the band edges", "method": {"name": "r²SCAN with spin–orbit coupling", "program": "dft", "known_error": "In our tests on 11 semiconductors with no atom heavier than tellurium, r²SCAN's split-off energies were typically 5% under the measured ones (in Carrier and Wei, arXiv:cond-mat/0403409), while its gaps are usually too narrow, and its spin splittings have had only one test against measurement (Sakano et al., arXiv:1205.3005)."}, "notes": ["The bands, and so the gap, were made self-consistent with spin–orbit coupling, with no atom moved.", "The crystal has an inversion, which with time reversal keeps every level twofold, so no band's spins are split.", "Coordinates of k are in the reciprocal axes of the conventional cell.", "The remaining notes are on the crystal's structure and ground state.", "In a crystal of molecules, the gap in r²SCAN+rVV10 was typically 35 to 45% narrower than by G₀W₀ in our tests."], "values": {"r²SCAN_gap_without_the_coupling_eV": 3.17, "r²SCAN_gap_with_the_coupling_eV": 3.17, "valence_top_at": "zone-boundary point k = (0, 0, 0.5)", "conduction_bottom_at": "zone-boundary point k = (0.5, 0, 0)", "valence_spin_splitting_meV": 0, "valence_spin_splitting_coefficient_α_eV_Å": 0, "conduction_spin_splitting_meV": 0, "conduction_spin_splitting_coefficient_α_eV_Å": 0}, "structure": {"cell": {"a": 7.004, "b": 7.315, "c": 11.582, "alpha": 93.44, "beta": 94.71, "gamma": 114.69}, "sites": [["C", "2i", 0.0032, 0.1991, 0.1065], ["C", "2i", 0.0464, 0.3355, 0.8923], ["C", "2i", 0.1561, 0.774, 0.0796], ["C", "2i", 0.1759, 0.8407, 0.9694], ["C", "2i", 0.1943, 0.7829, 0.4042], ["C", "2i", 0.2007, 0.3069, 0.0687], ["C", "2i", 0.2074, 0.5987, 0.4029], ["C", "2i", 0.2397, 0.9086, 0.5072], ["C", "2i", 0.2712, 0.5408, 0.5062], ["C", "2i", 0.3021, 0.851, 0.6108], ["C", "2i", 0.3197, 0.1422, 0.7196], ["C", "2i", 0.3183, 0.6667, 0.6081], ["C", "2i", 0.4177, 0.3032, 0.2449], ["H", "2i", -0.0068, 0.1499, 0.1924], ["H", "2i", 0.0728, 0.3966, 0.809], ["H", "2i", 0.1525, 0.8352, 0.3248], ["H", "2i", 0.1551, 0.1081, 0.689], ["H", "2i", 0.1675, 0.4986, 0.3231], ["H", "2i", 0.2318, 0.0528, 0.5044], ["H", "2i", 0.2928, 0.8046, 0.1418], ["H", "2i", 0.3301, 0.9221, 0.9407], ["H", "2i", 0.2832, 0.3981, 0.5075], ["H", "2i", 0.3548, 0.2042, 0.8106], ["H", "2i", 0.4255, 0.251, 0.6671], ["H", "2i", 0.4735, 0.5536, 0.9003], ["O", "2i", 0.2812, 0.1965, 0.2999], ["O", "2i", 0.3522, 0.9623, 0.7158], ["O", "2i", 0.372, 0.6054, 0.713], ["N", "2i", 0.2219, 0.3755, 0.9638], ["N", "2i", 0.3928, 0.3564, 0.1361]], "relaxed_in": "r²SCAN+rVV10", "starting_structure": "a measured one from the Crystallography Open Database"}, "ground_state": {"method": "r²SCAN+rVV10", "program": "dft", "energy_above_hull_meV_per_atom": 219, "magnetic_order": "none"}, "notes_on_the_results": {"notes": ["Without the coupling, neither edge is a threefold level that lies clear of the other bands, so no split-off energy is given.", "The remaining notes are on the crystal's structure and ground state.", "Its volume ends 7% smaller than in the measured structure from which it began. The calculation leaves out thermal and zero-point expansion."]}, "run_times": {"this_property": ["r²SCAN single point, 2 runs (60 atoms): 9 s (18 k-points) and 20 s (80 k-points) on 16 vCPUs (Intel Xeon).", "r²SCAN single point with band energies, 2 runs (60 atoms, 18 k-points): 17 s (bands at 30 k-points) and 21 s (bands at 86 k-points) on 16 vCPUs (Intel Xeon).", "r²SCAN+SOC single point with band energies (60 atoms, 18 k-points, with a search for the band edges over many further k-points): 33 s on 16 vCPUs (Intel Xeon).", "Together these used 27 vCPU-minutes."]}}